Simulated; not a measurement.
{"formula": "BaCaGa4O8", "space_group": "P-31m", "property": "orbital make-up of the electronic states", "method": {"name": "r²SCAN, with Löwdin's projections of the states", "program": "our DFT code", "known_error": "In our tests on 61 crystals, our DFT code and VASP agreed within 0.05 eV on a centre and 1 point on a share nine times in ten, but another choice of orbitals often changes a share by 10 to 60% of itself, and typically moves a centre by 0.1 eV, or by 0.3 for an early metal's d and 0.7 for a metal's p."}, "notes": ["Our DFT code projects the states on free atoms' orbitals, made orthogonal by Löwdin's method, and our own script averages over energy, so counts and shares are approximate.", "A shell's centre is the mean energy of the middle 80% of its filled states, over all its element's atoms, and its marks are the means around their 10% and 90% points. Its count includes its share of the bonds, so a formally empty shell has one too.", "What a shell has below the lowest energy that is counted, as in the 2s bands of N, O and F, is left out, so its count can be short.", "Energies are from the valence-band top, and states are counted down to −12 eV, or −17 for Ba 5p and Ga 4s. A shell may have gaps between its marks, so its centre is a mean and needn't be a level. Weight in a distant band can pull a mark far out, and the centre too.", "The shares of the highest filled and the lowest empty state are means over any states that are degenerate with them. Those within 0.3 eV can differ, since a flatter band nearby can outweigh that state.", "The empty d shells of Ba and Ca are projected on for the shares, and not for the counts.", "The d shells of Ba and Ca are wide enough to take in part of the neighbours' states, so their weight in the filled states can be too high.", "These states are calculated without spin–orbit coupling, which would split Ba 5p.", "The remaining notes are on the crystal's structure and ground state.", "The gap in r²SCAN is typically 20 to 30% too narrow, by our tests."], "caution": "Some of these results are doubtful; see the notes after them.", "values": {"filled_shells": {"Ba 5p": {"electrons_per_atom": 5.9, "centre_eV": -10.64, "lower_mark_eV": -10.7, "upper_mark_eV": -10.2}, "Ga 4s": {"electrons_per_atom": 0.5, "centre_eV": -5.42, "lower_mark_eV": -6.8, "upper_mark_eV": -3.6}, "Ga 4p": {"electrons_per_atom": 0.8, "centre_eV": -3.11, "lower_mark_eV": -5.0, "upper_mark_eV": -1.7}, "O 2p": {"electrons_per_atom": 5.1, "centre_eV": -1.92, "lower_mark_eV": -4.7, "upper_mark_eV": -0.5}}, "shares_within_0.3_eV_of_the_valence_band_top_percent": {"O 2p": 95, "Ba 5d": 2, "Ga 4p": 1, "the rest": 3}, "shares_within_0.3_eV_of_the_conduction_band_bottom_percent": {"Ga 4s": 28, "O 2p": 10, "Ga 4p": 3, "Ba 5d": 1, "the rest": 59}, "shares_of_the_highest_filled_state_percent": {"O 2p": 97, "the rest": 2}, "shares_of_the_lowest_empty_state_percent": {"Ga 4s": 27, "O 2p": 7, "Ga 4p": 2, "Ba 5d": 1, "the rest": 63}}, "structure": {"cell": {"a": 5.346, "c": 7.74}, "sites": [["Ba", "1a", 0, 0, 0], ["Ca", "1b", 0, 0, 0.5], ["Ga", "4h", "1/3", "2/3", 0.2363], ["O", "2c", "1/3", "2/3", 0], ["O", "6k", 0.3378, 0, 0.3039]], "relaxed_in": "r²SCAN", "starting_structure": "a calculated one from the Open Quantum Materials Database"}, "ground_state": {"method": "r²SCAN", "program": "our DFT code", "energy_above_hull_meV_per_atom": 0, "magnetic_order": "none"}, "notes_on_the_results": {"notes": ["The highest energy at which Ba 5p holds most of the states is −10.49 eV, and the next band begins 4.15 eV above that.", "The rest of the states lies in shells that aren't named, such as most elements' outer s, or in no orbital, as between the atoms. At the conduction-band bottom it is so large that the named shells are a poor description. Most metals' empty p shells aren't projected on, so their neighbours' counts and shares take in part of that weight."]}, "run_times": {"this_property": ["Our DFT code, r²SCAN single point with density of states, 2 runs (14 atoms, 144 k-points, 1,008-point k-mesh for the density of states): 12 to 13 s each on 16 vCPUs (AMD EPYC).", "Of these, the runs added for the analysis of the shells (methods run: r²SCAN) used 3.5 vCPU-minutes.", "Of these, the runs added for the analysis of the band edges (methods run: r²SCAN) used 3.2 vCPU-minutes.", "A calculation may also rest on runs that weren't added for it."]}}